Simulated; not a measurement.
{"formula": "GaPuO3", "space_group": "Pnma", "property": "electric field gradients and quadrupole couplings", "method": {"name": "r²SCAN+U (U = 1 eV on Pu)", "program": "dft", "known_error": "In our tests on 74 crystals, none a known magnet or with a U, 83 quadrupole couplings lay typically 10% from the measured ones, but small ones can be far off, and in four salts with nearly degenerate d orbitals Fe's Mössbauer splittings were mostly 1.6 to 3 times too large."}, "notes": ["The gradients are for atoms at rest. Vzz is the tensor's principal value of largest size. A coupling is the size of eQVzz/h, for the isotope's tabulated quadrupole moment Q (Stone, IAEA, INDC(NDS)-0833, 2021). A site's number counts its element's sites in the structure's order.", "Spin–orbit coupling is left out, which can move the gradients at and beside Pu. In our tests it moved some heavy elements' by next to nothing, and Bi's in Bi₂Se₃ by over half.", "The gradients are those of the magnetic state, whose order, uneven filling of the orbitals or slight distortion can give a site a gradient or an asymmetry that the structure's symmetry forbids. Where it makes a site's atoms differ, the largest is given. An NQR line leaves out the hyperfine field of that order, which would split it.", "The remaining notes are on the crystal's structure and ground state.", "r²SCAN+U can choose the wrong magnetic order, or give one to a crystal that really has none."], "caution": "Some of these results are doubtful; see the notes after them.", "structure": {"cell": {"a": 5.487, "b": 7.69, "c": 5.469}, "sites": [["Ga", "4a", 0, 0, 0], ["Pu", "4c", 0.032, 0.25, 0.4957], ["O", "4c", 0.4858, 0.25, 0.5714], ["O", "8d", 0.2058, 0.5359, 0.7068]], "relaxed_in": "r²SCAN+U (U = 1 eV on Pu)", "starting_structure": "a calculated one from the Open Quantum Materials Database"}, "values": {"sites": {"Ga": {"Vzz_1e21_V_per_m2": -1.01, "asymmetry": 0.84, "Vzz_axis": "towards a neighbouring O", "isotope": "69Ga", "quadrupole_coupling_size_MHz": 4.19, "highest_NQR_line_MHz": 2.33}, "Pu": {"Vzz_1e21_V_per_m2": null}, "O1": {"Vzz_1e21_V_per_m2": 5.38, "asymmetry": 0.12, "isotope": "17O", "quadrupole_coupling_size_MHz": 3.33, "highest_NQR_line_MHz": 0.996}, "O2": {"Vzz_1e21_V_per_m2": 4.95, "asymmetry": 0.35, "isotope": "17O", "quadrupole_coupling_size_MHz": 3.06, "highest_NQR_line_MHz": 0.898}}}, "ground_state": {"method": "r²SCAN+U", "program": "dft", "energy_above_hull_meV_per_atom": 38, "magnetic_order": "ferromagnetic", "kind_of_order_is_decided_in_this_method": false}, "notes_on_the_results": {"notes": ["In 10²¹ V/m², Vzz comes out as −40.3 (asymmetry 0.82) at Pu. That isn't given as a value, since the f shell may be partly filled, and this calculation can't be relied on for which of its orbitals are filled.", "By Löwdin's projections, Ga's p orbital along the axis of Vzz holds 0.45 electrons, and the two across it 0.45 each on average. These counts move charge from anions to cations, so they compare only between sites with like neighbours, and to about 0.03 electron. In our tests an imbalance of under 0.2 electron followed the gradient poorly.", "Where the asymmetry is near 1, Vzz's sign and axis say little.", "The remaining notes are on the crystal's structure and ground state.", "The ground state's moments on plutonium are the spins alone, without the orbital moments that spin–orbit coupling brings. The real moments on plutonium, and their order, may be quite different, or they may vanish.", "The magnetic order is undecided, since the lowest states are too close to rank with confidence.", "The gap depends on the order: in r²SCAN+U and on the same k-points, another state, with opposed spins and no net moment, has a gap that is 0.26 eV wider.", "The electrons with a U may settle in several states, and this is the lowest that a search found in this cell."]}, "run_times": {"this_property": ["r²SCAN+U single point with electric field gradients (20 atoms, 200 k-points, spin-polarised): 43 s on 16 vCPUs (Intel Xeon).", "r²SCAN+U single point (20 atoms, 200 k-points, spin-polarised): 24 s on 16 vCPUs (AMD EPYC).", "Together these used 18 vCPU-minutes."]}}